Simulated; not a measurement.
{"formula": "CoRu3", "space_group": "P6_3/mmc", "property": "orbital make-up of the electronic states", "method": {"name": "r²SCAN, with Löwdin's projections of the states", "program": "our DFT code", "known_error": "In our tests on 61 crystals, our DFT code and VASP agreed within 0.05 eV on a centre and 1 point on a share nine times in ten, but another choice of orbitals often changes a share by 10 to 60% of itself, and typically moves a centre by 0.1 eV, or by 0.3 for an early metal's d and 0.7 for a metal's p."}, "notes": ["Our DFT code projects the states on free atoms' orbitals, made orthogonal by Löwdin's method, and our own script averages over energy, so counts and shares are approximate.", "A shell's centre is the mean energy of the middle 80% of its filled states, over all its element's atoms, and its marks are the means around their 10% and 90% points. Its count includes its share of the bonds, so a formally empty shell has one too.", "Energies are from the Fermi level, and states are counted down to −12 eV. A shell may have gaps between its marks, so its centre is a mean and needn't be a level. Weight in a distant band can pull a mark far out, and the centre too.", "Densities of states are of both spins, and are converged to about 5%, except beside narrow peaks and in dips. Those at the Fermi level are averaged over about 0.1 eV, so beside a steep edge they take in its tail.", "The rest of the states lies in shells that aren't named, such as most elements' outer s, or in no orbital, as between the atoms. Most metals' empty p shells aren't projected on, so their neighbours' counts and shares take in part of that weight.", "The remaining notes are on the crystal's structure and ground state.", "r²SCAN puts the magnetic metals Cr, Fe and Co too low in energy beside many of their compounds, so one that has been made can seem unstable, most of all where that element is among its competing phases.", "r²SCAN can give a metal moments that are too large, or that the real one lacks, and can choose the wrong order."], "structure": {"cell": {"a": 5.31, "c": 4.185}, "sites": [["Co", "2c", "1/3", "2/3", 0.25], ["Ru", "6h", 0.8295, 0.659, 0.25]], "relaxed_in": "r²SCAN", "starting_structure": "a calculated one from the Open Quantum Materials Database"}, "values": {"filled_shells": {"Co 3d": {"electrons_per_atom": 7.7, "centre_eV": -2.48, "lower_mark_eV": -4.9, "upper_mark_eV": -0.8}, "Ru 4d": {"electrons_per_atom": 7.2, "centre_eV": -3.4, "lower_mark_eV": -5.8, "upper_mark_eV": -0.9}}, "states_at_the_fermi_level_per_eV_per_atom": 0.99, "mean_states_per_eV_per_atom_in_ranges_from_the_fermi_level": {"−1.5 to 0 eV": 1.04, "−0.3 to 0 eV": 0.93, "0 to 0.3 eV": 1.01, "0 to 1.5 eV": 1.27}, "shares_at_the_fermi_level_percent": {"Ru 4d": 71, "Co 3d": 24, "the rest": 5}, "states_at_the_fermi_level_per_eV_per_atom_of_its_element": {"Co 3d": 0.95, "Ru 4d": 0.93}}, "ground_state": {"method": "r²SCAN", "program": "our DFT code", "energy_above_hull_meV_per_atom": 128, "magnetic_order": "antiferromagnetic"}, "notes_on_the_results": {"notes": ["Within 1.5 eV of the Fermi level the density of states, per eV and atom and averaged over about 0.1 eV, is highest (1.86) at +0.75 eV. It stays above half of that from −0.18 to +1.28 eV. Within 1.5 eV of the Fermi level it is lowest (0.72) at +1.45 eV."]}, "run_times": {"this_property": ["Our DFT code, r²SCAN single point with density of states (16 atoms, 252 k-points, 1,456-point k-mesh for the density of states, spin-polarised): 69 s on 16 vCPUs (AMD EPYC)."]}}